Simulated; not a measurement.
{"formula": "Cs3Sc2USe6", "space_group": "C2/m", "property": "altermagnetism and spin splitting", "method": {"name": "r²SCAN+rVV10", "program": "dft", "known_error": "Its classing of a given order agreed with a second analysis for all 137 antiferromagnets in our tests, so it is as sure as the calculated order and structure."}, "notes": ["These values belong to the calculated collinear order, which may well not be the real one, and another order would have others.", "The values leave out spin–orbit coupling.", "The remaining notes are on the crystal's structure and ground state.", "A partly filled 5f shell has several states in r²SCAN, and a calculation can end in one that is up to 0.1 eV per atom above the lowest, with another gap and another ranking of the magnetic orders.", "The moments on uranium are the spins alone, without the orbital moment, which opposes the spin and is usually as large or larger. The real moments on uranium, and their order, may be quite different, or they may vanish.", "r²SCAN puts the filled 5f levels of uranium too high and the empty ones too low, so the real gap may be much wider than r²SCAN's.", "r²SCAN+rVV10 can choose the wrong magnetic order, or give one to a crystal that really has none."], "caution": "The crystal's structure or ground state is in some doubt; see the notes after the results.", "structure": {"cell": {"a": 7.138, "b": 12.362, "c": 8.623, "beta": 106.05}, "sites": [["Cs", "2a", 0, 0, 0], ["Cs", "4g", 0, 0.3366, 0], ["Sc", "4h", 0, 0.1669, 0.5], ["U", "2d", 0, 0.5, 0.5], ["Se", "4i", 0.2093, 0, 0.6811], ["Se", "8j", 0.2365, 0.3244, 0.6826]], "relaxed_in": "r²SCAN+rVV10", "starting_structure": "a calculated one from the Alexandria database"}, "values": {"is_altermagnet": false, "largest_spin_moment_within_a_sphere_μB": 2.62}, "ground_state": {"method": "r²SCAN+rVV10", "program": "dft", "energy_above_hull_meV_per_atom": 13, "magnetic_order": "antiferromagnetic"}, "notes_on_the_results": {"notes": ["In the calculated order, spins are opposed in 2/3 of the U–U pairs at 7.14 Å and in all at 8.62 Å. The real crystal's pattern can be another.", "It isn't an altermagnet, since a translation takes one spin's atoms to the other's, which makes the two spins' bands the same at every k-point. None of the orders that were searched is one.", "The remaining notes are on the crystal's structure and ground state.", "The ground state's band edges weren't searched for again with spin–orbit coupling, so its gap with that may be too wide."]}}